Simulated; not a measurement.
{"formula": "LiNiF4", "space_group": "C2/m", "property": "refractive index and optical absorption", "method": {"name": "r²SCAN+U by independent particles, moved to HSE06's gap, without excitons, local fields, phonons or spin–orbit coupling", "program": "dft", "known_error": "We have no test on magnets, and in our tests on 54 other crystals with direct gaps over 1.2 eV, it missed the refractive index measured below the gap by 3% on average."}, "notes": ["The onsets share the error of HSE06's gap. In our tests on 44 magnetic insulators of 3d metals, HSE06 missed the measured gap, mostly an edge of absorption, by 0.7 eV on average, and was usually too wide.", "The remaining notes are on the crystal's structure and ground state.", "In our tests on five chlorides and bromides, the gap in r²SCAN with a U was up to 1.5 eV too narrow. We have tested no fluoride, whose gap may be several eV too narrow.", "r²SCAN+U can choose the wrong magnetic order, or give one to a crystal that really has none."], "caution": "Some of these results are doubtful; see the notes after them.", "values": {"refractive_index_at_long_wavelengths": 1.66, "electronic_permittivity": 2.77, "refractive_index_at_589_nm": 1.71, "refractive_index_at_589_nm_by_polarisation": {"at 30° from a": 1.52, "at 33° from c": 1.76, "along b": 1.82}, "birefringence_at_long_wavelengths": 0.264, "birefringence_at_589_nm": 0.3, "abbe_number": 21, "onset_of_direct_absorption_at_1_per_μm_eV": 3.6, "onset_above_band_gap_eV": 0.23, "onset_of_direct_absorption_at_10_per_μm_eV": 4.52, "direct_absorption_at_589_nm_per_μm": 0, "efficiency_of_an_ideal_solar_cell_0.5_μm_thick_by_direct_absorption_percent": 0.8}, "structure": {"cell": {"a": 6.612, "b": 6.144, "c": 2.981, "beta": 92.84}, "sites": [["Li", "2a", 0, 0, 0], ["Ni", "2d", 0, 0.5, 0.5], ["F", "4h", 0, 0.2098, 0.5], ["F", "4i", 0.3124, 0, 0.0219]], "relaxed_in": "r²SCAN+U (U = 2.4 eV on Ni)", "starting_structure": "a calculated one, made by putting other elements into a structure from the Materials Project or the Crystallography Open Database and relaxing it with the learned potential PET-OMat"}, "ground_state": {"method": "r²SCAN+U", "program": "dft", "energy_above_hull_meV_per_atom": 8, "magnetic_order": "antiferromagnetic"}, "notes_on_the_results": {"notes": ["Every transition is moved up by 1.86 eV, which makes the least direct gap 3.52 eV, as in HSE06. The band gap in HSE06 is 3.37 eV, and without phonons nothing is absorbed between the two.", "The transition across r²SCAN+U's least direct gap is weak: its Kane energy 2|p|²/m is 0.01 eV, as a mean over polarisations. The first transition at that point whose mean Kane energy is 1 eV or more lies 2.13 eV higher.", "Some polarisation reaches 1 per μm at 3.54 eV, and at 3.95 eV all of them do, a spread of 0.41 eV. The first polarisation lies at 38° from c and the last at 37° from c, 75° apart.", "Up to 11 eV, the mean ε₂, smoothed by 0.1 eV, has peaks of 2.1 at 5.0 eV, 3.2 at 6.7 eV and 2.6 at 7.9 eV.", "The shift exceeds the gap that it corrects, so the strength of the absorption near the edge is uncertain. Where that absorption is strong, the index is uncertain too, even at long wavelengths. In a magnet one shift for all transitions is crude, and those within an ion's own shell, which colour many such crystals, are missing."]}, "run_times": {"this_property": ["HSE06 single point with band energies (12 atoms, 60 k-points, bands at 5 k-points, spin-polarised): 15 s on 16 vCPUs (AMD EPYC).", "r²SCAN+U single point with independent-particle optics (12 atoms, 7×7×7 k-mesh, 89 bands, k·p interpolation between the k-points, spin-polarised): 51 s on 16 vCPUs (Intel Xeon).", "r²SCAN+U single point with independent-particle optics (12 atoms, 7×7×7 k-mesh, 1 k-point for the optics, 27 empty bands, spin-polarised): 23 s on 16 vCPUs (AMD EPYC).", "Together these used 24 vCPU-minutes."]}}